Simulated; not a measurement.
{"formula": "Ag4Au3Sn", "space_group": "Immm", "property": "Bader charges", "method": {"name": "r²SCAN, with Bader's analysis of the density", "program": "our DFT code", "known_error": "In our tests on over 100 crystals, our DFT code's and VASP's mean charges of an element differed by 0.01 e in the median, and by about 0.3 e at most, in perchlorates, where our DFT code's match a calculation with all the electrons."}, "notes": ["Sites are numbered by element in the order of the structure's list, and are given only where an element's atoms differ by 0.05 e or more.", "A Bader charge is not an oxidation state: in a salt it's usually smaller, and in an alloy it also counts how the atoms share the space.", "Our own script averages the atoms' charges, and gives any maximum of the density on a bond between two like atoms of a non-metal or metalloid to those atoms.", "Electrons between the atoms, as in an electride, count as an atom's unless the density has a maximum there.", "The values leave out spin–orbit coupling."], "structure": {"cell": {"a": 4.899, "b": 4.901, "c": 12.159}, "sites": [["Ag", "4i", 0, 0, 0.2472], ["Ag", "4j", 0.5, 0, 0.1272], ["Au", "2a", 0, 0, 0], ["Au", "4j", 0.5, 0, 0.3716], ["Sn", "2c", 0.5, 0.5, 0]], "relaxed_in": "r²SCAN", "starting_structure": "a calculated one from the Alexandria database"}, "values": {"mean_charges_e": {"Ag": 0.1, "Au": -0.34, "Sn": 0.6}, "charges_of_unlike_sites_e": {"Ag1": 0.13, "Ag2": 0.07, "Au1": -0.25, "Au2": -0.38}, "mean_basin_volumes_Å3": {"Ag": 16.8, "Au": 20.0, "Sn": 18.5}}, "ground_state": {"method": "r²SCAN", "program": "our DFT code", "energy_above_hull_meV_per_atom": 77, "magnetic_order": "none"}, "run_times": {"this_property": ["Our DFT code, r²SCAN single point with Bader charges (8 atoms, 600 k-points): 29 s on 4 vCPUs (AMD EPYC)."]}}